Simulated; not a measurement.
{"what": "The passage of one Cu atom through monolayer 1T-TiS₂ with one S vacancy in the upper face.", "series": ["Metals through monolayer 1T-TiS₂ with one S vacancy in the upper face (the metal changes)", "Cu through openings in monolayer 1T-TiS₂ (the opening changes)", "Cu through sheets with one chalcogen vacancy in the upper face (the sheet changes)"], "method": "Plane-wave PAW DFT in our DFT code, with a smooth cutoff about 450 eV, Gaussian smearing of 0.05 eV, a dipole correction and a search for lower electronic states at each minimum and top. Structures, and every value that names no other method, are from r²SCAN+rVV10 on a shifted 2×2 k-mesh, at its own lattice constant. The values of HSE06+rVV10, rev-vdW-DF2, RPBE are single points at those structures, and not their own minima or saddles. HSE06's rVV10 has our DFT code's own fitted damping. RPBE has no dispersion. Each value under energies includes the change that r²SCAN+rVV10 gave on a shifted 4×4 k-mesh. The periodic cell is neutral, with one guest, and the sheet free-standing, with no substrate, metal film or field. Energies are static, with no zero-point or thermal terms, and with collinear spin and no spin–orbit coupling.", "search": "The learned potential PET-MAD-S 1.6 proposed the structures: it dropped the atom on up to ten spots of each face (or of one, where they're alike) and put it at 16 random places in the sheet, all within 2.6 Å of the defect's middle, and relaxed 12 ways through, of which 2 had their minima relaxed in DFT. The minima and tops given here were then relaxed in r²SCAN+rVV10, with every atom free and the cell fixed, the tops by a climbing elastic band. The atom was also dropped into the widest channel in r²SCAN+rVV10 itself. The path is the lowest over all those hops, which may be joined through copies by symmetry. Hops that looked far lower than the highest weren't climbed. No path was tried on which the atom stays behind in place of one of the sheet's, so a lower route may exist.", "lab_check": "The barriers are unchecked, as we found no measured one for a metal's passage through a known opening. Against related measurements, mostly on supported sheets or bulk crystals, r²SCAN+rVV10 missed two of our marks. Taking a top under the free atom's energy plus 0.3 eV as passable, it gave 4 of 5 reported outcomes (3 of them inferred with DFT's help), but not the only one that was blocked, Au at bilayer silica. For K on graphene it gave a binding 46% (0.46 eV) stronger, and a height just over 7% lower, than those on graphite, against marks of 25% and 7%. It met our marks on 6 bond lengths in graphene's holes (1.2% off on average; 4 are EXAFS fits of N-doped carbon powders) and on adatoms' sites and magnetism (5 of 6 right, but not Co's site).", "known_errors": "The search can miss a lower path or minimum. A second one, with other random starts and twice the effort, moved 5 of 58 random cases' barriers by over 0.1 eV: one down by 0.4 eV (53%), and four up by 8 to 14%. Another learned potential led DFT to a barrier over 0.1 eV lower in 2 of 27 (by 4 to 5%), and to such a deeper minimum in 1 of 28 (by 7% of its binding). Cells about twice as large moved 10 barriers by 0.05 eV on average (1.5% of their mean, but 45% of the smallest), and their binding energies by up to 7%, though the cases that depend most on the k-mesh weren't among them. In 4 cases VASP, on the same structures, differed by up to 0.02 eV in the barrier (at most 8%) and up to 0.13 eV in the binding energy (29% of that one).", "definitions": "A minimum counts if the guest has pulled none of the sheet's atoms from its place and lies within 3.4 Å of the defect's axis, or else only where no other was found. A landing is the lowest such one that an atom dropped from that side relaxed into, which can lie within the sheet, or at which the proposed paths stopped at over 1.9 Å from the middle on that side, if the way from there has the same top. A barrier is the path's top over that landing, so it leaves out the energy to get away again afterwards. The binding energy is the free atom's and the empty sheet's, less that of the deepest minimum that counts, which needn't lie on the path. A height is over the sheet's middle plane, as that lies about the atom. The solid metal is fcc Cu.", "empty_sheet": {"cell": "Ti16S31", "unstrained_lattice_constant_A": 3.411, "faces_are_alike": false, "widest_straight_channel_radius_to_the_nuclei_A": 1.9, "cell_moment_muB": {"r²SCAN+rVV10": 1.98, "HSE06+rVV10": 2.0, "rev-vdW-DF2": 1.12, "RPBE": 1.4}, "work_function_of_the_upper_face_eV": 5.68, "about": "This is the lowest form that was found from starts near the plain cut. One whose atoms have hopped to other sites could be lower.", "largest_move_as_the_opening_relaxed_A": 0.4}, "free_atom_moment_muB": {"r²SCAN+rVV10": 1.0, "HSE06+rVV10": 1.0, "rev-vdW-DF2": 1.0, "RPBE": 1.0}, "outcome": "In r²SCAN+rVV10 the cell's moment is 3 μB at the upper landing and 1 at the top, so the barrier assumes that the spin changes freely on the way.", "energies": {"barrier_from_above_eV": {"r²SCAN+rVV10": 1.05, "HSE06+rVV10": 1.05, "rev-vdW-DF2": 0.78, "RPBE": 0.97}, "barrier_from_below_eV": {"r²SCAN+rVV10": 1.5, "HSE06+rVV10": 1.34, "rev-vdW-DF2": 1.12, "RPBE": 1.39}, "binding_energy_eV": {"r²SCAN+rVV10": 3.44, "HSE06+rVV10": 2.87, "rev-vdW-DF2": 2.89, "RPBE": 2.35}, "top_over_the_free_atom_eV": {"r²SCAN+rVV10": -1.95, "HSE06+rVV10": -1.53, "rev-vdW-DF2": -1.77, "RPBE": -0.96}, "deepest_minimum_over_the_solid_metal_eV": {"r²SCAN+rVV10": 0.69}, "top_over_the_solid_metal_eV": {"r²SCAN+rVV10": 2.19}, "deepest_minimum_over_an_adatom_on_the_perfect_sheet_eV": {"r²SCAN+rVV10": 0.13, "HSE06+rVV10": -0.04, "rev-vdW-DF2": 0.22, "RPBE": 0.2}, "top_over_an_adatom_on_the_perfect_sheet_eV": {"r²SCAN+rVV10": 1.63, "HSE06+rVV10": 1.31, "rev-vdW-DF2": 1.33, "RPBE": 1.59}}, "agreement": {"barrier_from_above": "The 4 functionals span 0.27 eV (26% of r²SCAN+rVV10's value), and agree on the sign.", "binding_energy": "The 4 functionals span 1.09 eV (32% of r²SCAN+rVV10's value), and agree on the sign.", "top_over_the_free_atom": "The 4 functionals span 0.99 eV (51% of r²SCAN+rVV10's value), and agree on the sign."}, "rates": {"about": "log₁₀ of the passages a second of an atom at the upper landing, by Arrhenius's law with an assumed, and not calculated, attempt frequency of 10¹³ per second. It leaves out getting away on the far side, and the atom's leaving by easier ways.", "at_100_C": {"r²SCAN+rVV10": -1.2, "HSE06+rVV10": -1.2, "rev-vdW-DF2": 2.5, "RPBE": -0.1, "spread_in_decades": 3.6}, "at_400_C": {"r²SCAN+rVV10": 5.1, "HSE06+rVV10": 5.1, "rev-vdW-DF2": 7.2, "RPBE": 5.7, "spread_in_decades": 2.0}}, "landing_from_above": {"height_A": 1.16, "nearest_neighbours_A": {"S": [2.15, 2.15, 2.41], "Ti": [2.65, 2.69, 2.69]}, "guest_hirshfeld_moment_muB": 0.04, "guest_bader_charge_e": 0.36, "largest_move_of_a_sheet_atom_A": 0.33, "cell_moment_muB": {"r²SCAN+rVV10": 3.0, "HSE06+rVV10": 3.0, "rev-vdW-DF2": 2.34, "RPBE": 2.86}, "work_function_of_the_upper_face_eV": 5.59}, "landing_from_below": {"height_A": -1.68, "nearest_neighbours_A": {"S": [2.13, 2.13, 2.13], "Ti": [2.77, 2.77, 2.77]}, "guest_hirshfeld_moment_muB": 0.0, "guest_bader_charge_e": 0.43, "largest_move_of_a_sheet_atom_A": 0.25, "cell_moment_muB": {"r²SCAN+rVV10": 3.0, "HSE06+rVV10": 3.0, "rev-vdW-DF2": 2.25, "RPBE": 2.69}, "work_function_of_the_upper_face_eV": 5.68}, "top_of_the_path": {"height_A": 0.56, "nearest_neighbours_A": {"Ti": [2.5, 2.5, 2.5]}, "guest_hirshfeld_moment_muB": 0.03, "guest_bader_charge_e": 0.18, "largest_move_of_a_sheet_atom_A": 0.12, "cell_moment_muB": {"r²SCAN+rVV10": 0.91, "HSE06+rVV10": 3.0, "rev-vdW-DF2": 0.2, "RPBE": 0.3}, "about_the_moments": "On the finer k-mesh r²SCAN+rVV10 gives the cell 0.7 μB, so these moments, and the splitting of any levels, come partly from the coarser one.", "work_function_of_the_upper_face_eV": 5.64, "energy_of_bending_the_sheet_alone_eV": 0.23}, "path": {"about": "From above to below, in r²SCAN+rVV10, without the finer mesh. Energies count from the landing from above, and the images' include the smearing's entropy.", "steps": [{"minimum_eV": 0.0, "height_A": 1.16, "nearest_neighbours_A": {"S": [2.15, 2.15, 2.41], "Ti": [2.65, 2.69, 2.69]}}, {"hop": "climbed", "top_eV": 0.27, "images_height_A": [1.16, 1.59, 1.63, 1.56, 1.51], "images_eV": [0.0, 0.06, 0.14, 0.27, 0.24], "images_cell_moment_muB": [3.0, 0.0, 0.0, 0.0, 0.0]}, {"minimum_eV": 0.24, "height_A": 1.51, "nearest_neighbours_A": {"Ti": [2.65, 2.65, 2.66]}}, {"hop": "climbed", "top_eV": 1.04, "images_height_A": [1.51, 0.56, -0.02, -0.7, -1.28, -1.68], "images_eV": [0.24, 1.03, 0.7, 0.12, -0.33, -0.45], "images_cell_moment_muB": [0.0, 0.9, 3.0, 3.0, 3.0, 3.0]}, {"minimum_eV": -0.45, "height_A": -1.68, "nearest_neighbours_A": {"S": [2.13, 2.13, 2.13], "Ti": [2.77, 2.77, 2.77]}}], "crosses_this_far_from_the_axis_A": 0.0, "higher_paths_tops_eV": [1.1]}, "structures": {"about": "Cartesian positions in Å, from r²SCAN+rVV10, of the guest and of 24 of the sheet's atoms about its way.", "cell": [[13.645, 0.0, 0.0], [-6.822, 11.817, 0.0], [0.0, 0.0, 17.0]], "empty": ["Ti -1.99 1.11 -0.25", "S -1.68 -0.97 -1.39", "S -1.72 2.87 1.35", "S -3.55 2.06 -1.51", "Ti -0.02 -2.27 -0.25", "S 1.62 -2.92 1.35", "S 0.01 -4.10 -1.51", "Ti 2.00 1.15 -0.21", "S 3.35 0.04 1.37", "S 1.65 -0.95 -1.35", "Ti 0.01 3.92 -0.02", "S 1.71 2.89 1.37", "S 0.00 1.90 -1.35", "S -1.72 4.93 -1.38", "Ti 3.41 -1.94 -0.01", "S 3.41 -3.95 -1.38", "S 5.14 -0.98 -1.38", "S 3.56 2.05 -1.51", "S 1.72 4.94 -1.39", "S -3.34 0.03 1.36", "S -5.14 -0.99 -1.39", "Ti -3.42 -1.97 0.00", "S -1.64 -2.91 1.36", "S -3.42 -3.96 -1.38"], "landing_from_above": ["Cu -1.60 -0.92 1.33", "Ti -1.99 1.27 -0.18", "S -1.59 -0.91 -1.08", "S -1.71 2.97 1.39", "S -3.58 2.06 -1.52", "Ti 0.10 -2.36 -0.19", "S 1.72 -2.97 1.39", "S 0.00 -4.13 -1.52", "Ti 1.98 1.14 -0.23", "S 3.34 0.04 1.35", "S 1.67 -0.98 -1.37", "Ti 0.00 3.92 -0.01", "S 1.71 2.87 1.36", "S -0.01 1.94 -1.36", "S -1.70 4.94 -1.42", "Ti 3.39 -1.96 -0.01", "S 3.43 -3.94 -1.42", "S 5.15 -0.99 -1.40", "S 3.54 2.04 -1.52", "S 1.72 4.95 -1.40", "S -3.44 0.17 1.51", "S -5.11 -0.99 -1.37", "Ti -3.57 -2.07 -0.02", "S -1.57 -3.07 1.50", "S -3.41 -3.94 -1.37"], "landing_from_below": ["Cu 0.00 0.00 -1.81", "Ti -2.01 1.16 -0.30", "S -1.82 -1.05 -1.50", "S -1.71 2.84 1.34", "S -3.59 2.07 -1.54", "Ti 0.00 -2.32 -0.30", "S 1.61 -2.90 1.34", "S 0.00 -4.14 -1.54", "Ti 2.01 1.16 -0.30", "S 3.32 0.06 1.34", "S 1.82 -1.05 -1.49", "Ti 0.00 4.00 0.09", "S 1.71 2.84 1.34", "S 0.00 2.11 -1.50", "S -1.71 4.96 -1.35", "Ti 3.46 -2.00 0.09", "S 3.44 -3.96 -1.35", "S 5.15 -1.00 -1.35", "S 3.59 2.07 -1.54", "S 1.71 4.96 -1.35", "S -3.32 0.06 1.33", "S -5.15 -1.00 -1.35", "Ti -3.46 -2.00 0.08", "S -1.61 -2.90 1.34", "S -3.44 -3.96 -1.36"], "top_of_the_path": ["Cu 0.00 0.00 0.50", "Ti -2.05 1.19 -0.29", "S -1.64 -0.95 -1.30", "S -1.71 2.88 1.35", "S -3.64 2.10 -1.54", "Ti -0.01 -2.39 -0.26", "S 1.63 -2.93 1.36", "S 0.01 -4.20 -1.54", "Ti 2.06 1.21 -0.26", "S 3.35 0.05 1.36", "S 1.64 -0.94 -1.29", "Ti 0.00 3.98 0.03", "S 1.71 2.89 1.35", "S 0.00 1.90 -1.31", "S -1.71 4.93 -1.39", "Ti 3.43 -1.98 0.03", "S 3.41 -3.95 -1.38", "S 5.12 -0.98 -1.39", "S 3.64 2.09 -1.54", "S 1.72 4.93 -1.39", "S -3.35 0.05 1.35", "S -5.13 -0.98 -1.39", "Ti -3.45 -1.99 0.03", "S -1.65 -2.93 1.36", "S -3.41 -3.95 -1.39"]}, "run_times": ["relaxation with r²SCAN+rVV10 in our DFT code (3 atoms): 6 s on 8 vCPUs (AMD EPYC).", "starting structures, relaxed by the learned potential PET-MAD-S 1.6 (47 atoms): 35 s on 4 vCPUs (AMD EPYC).", "r²SCAN+rVV10 relaxations in our DFT code, with searches for lower electronic states, 24 runs (47 to 48 atoms): 112 to 460 s each on 16 vCPUs (AMD EPYC).", "a search for resting places and paths, by the learned potential PET-MAD-S 1.6 (48 atoms): 632 s on 8 vCPUs (AMD EPYC).", "r²SCAN+rVV10 climbing elastic band in our DFT code, with a search for lower electronic states at its top, 4 runs (48 atoms): 491 to 1,029 s each on 16 vCPUs (AMD EPYC).", "single points in our DFT code, with searches for lower electronic states, by r²SCAN+rVV10, rev-vdW-DF2, RPBE, 5 runs (1 to 48 atoms): 31 to 983 s each on 16 vCPUs (AMD EPYC).", "HSE06+rVV10 single point in our DFT code, started from r²SCAN+rVV10's, with searches for lower electronic states, 5 runs (1 to 48 atoms): 22 to 67 s each on one H200.", "single points in our DFT code, with searches for lower electronic states, by r²SCAN+rVV10 (47 atoms): 257 s on 16 vCPUs (AMD EPYC).", "r²SCAN+rVV10 relaxation of the solid metal in our DFT code (1 atoms): 8 s on 8 vCPUs (AMD EPYC)."]}